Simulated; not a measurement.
{"series": "Selective deposition: WCl₅ [tungsten pentachloride] on each surface", "what_changes": "the surface", "about": "These values are gathered from the members' own records, and the series may have further members that aren't given here. A pair of members is compared in the methods that have both. The methods disagree on it if two put it in opposite orders, each by more than any stated margin, and it's otherwise too close to tell if one is within that margin. Signs are counted likewise. A percentage is null where the mean size is within the margin. Agreement between methods doesn't show that they're right.", "quantities": [{"quantity": "the whole molecule's adsorption energy, in eV"}, {"quantity": "the energy of the fastest reaction's top, from the reactants, in eV", "methods_and_checks": ["Plane-wave PAW DFT on slabs in the DFT code. Learned potentials proposed the structures, r²SCAN+rVV10 converged them, and any other method is a single point on those. Energies have no zero-point terms. The fastest of the searched reactions is taken for each member, by transition-state theory at 250 °C and 10 Pa, so its sort can change along the series. No rate can exceed the gas's collisions with a site. A star marks what is bound to the surface, and an amorphous face is one small patch, whose sites may not be typical. A product can fall back until its by-product leaves, or until a further step uses it up, which is assumed to take a second. An H atom that splits off an arriving molecule on a metal is assumed not to return. This method's transition states missed our check against measurements: r²SCAN+rVV10 put 18 of 19, mostly of small molecules on silicon and metals, lower against the gas than experiments do, and was off by 0.38 eV on average (76% of their mean size, or 3.7 decades in a rate at 250 °C), and rev-vdW-DF2 by 0.30 eV (59%). A second check judged r²SCAN+rVV10's mean errors by pass marks that we fixed beforehand. Its measurements are mostly of small molecules, and its desorptions mostly of weakly bound ones, near 200 K. The 55 free-energy barriers to desorption from metals were 22% off, mostly too high, which passes, but is no better than guessing one value for all (rev-vdW-DF2 was 30% off, mostly too low, and misses). Without Au and Ag r²SCAN+rVV10's error is 32%, which would miss. The 31 on bare oxides and graphite were 18% off, which passes (rev-vdW-DF2 was 29% off, and misses). The 20 prefactors of desorption were 1.5 decades off, mostly too high, which only just passes, but is no better than guessing one value for all. The 16 free-energy barriers to a first reaction on metals were 26% off, mostly too low, which misses (rev-vdW-DF2 was 26% off, mostly too low, and misses). The 14 free-energy barriers to a layer's decomposition on metals were 51% off, mostly too high, which misses, and is no better than guessing one value for all (rev-vdW-DF2 was 50% off, and misses). The worst was four times too high, in a perfect layer that left its fragments no free site, and 3 more layers gave no value. The 10 chances that a precursor reacts at a collision were 4.2 decades off, too high in 8, which misses, and is no better than guessing one value for all (rev-vdW-DF2 was 4.0 decades off, too high in 8, and misses). About half of those references are our estimates from the dose that saturates a face, whereas the calculation is for its best site. The 12 chances that H₂ or CH₄ reacts at a collision with a metal were 1.6 decades off, too high in 12, which passes (rev-vdW-DF2 was 1.0 decades off, too high in 10, and passes). The 43 full layers' densities were 27% off, which misses. On metals the outcome was right for 42 of 43 molecules that react on heating, and 18 of 27 that leave whole, which misses. Another 5 of its slowest cases hadn't ended. No rate was checked for a precursor of Mo, Ru or Hf, on a native oxide, or for any precursor on a layer. These are calculated steps on ideal slabs, and no forecast of whether or where a film grows, even where the methods agree. A rule that we built on such steps called 22 of 50 published cases of selective deposition rightly (44%), where always saying “no selectivity” gets 25."], "members": [{"member": "Cu₂O(100) with 5.6 bridging OH per nm² (a model of copper's native oxide)", "note": "O–H* + WCl₅ → O–WCl₄* + HCl. The face has rearranged under the bound molecule, in that 1 of its Cu–O bonds parted. The binding includes that, and no barrier to it was searched for. In r²SCAN+rVV10 both the bound molecule and the face have gained spin, so an electron has probably moved between them, and the binding includes that.", "r²SCAN+rVV10": -1.64, "rev-vdW-DF2": -1.15, "optB88-vdW": -1.37, "HSE06-D3(BJ)": -1.45}, {"member": "TiN(111), with a full layer of O in the places of the next N, and H on one O in three", "note": "O–H* + WCl₅ → O–WCl₄* + HCl. Its top is the highest structure on the lowest way through all that DFT's search calculated, and may be no true saddle. One of the face's protons moved to, or well towards, another atom under the bound molecule. The binding includes that, and no barrier to it was searched for. The bound molecule is an ion, with a Bader charge of -0.6 e and no bond to the face. Its periodic images repel it, so a lone one would bind more strongly. Our oxidised TiN ends in a closed, ordered layer, in which each O is bonded to three Ti, with no terminal OH or open Ti. In r²SCAN+rVV10 at 250 °C, eight inhibitors reacted 3 to 26 decades more slowly on it than on our amorphous TiO₂, so a real, disordered oxide on TiN may be far more reactive.", "r²SCAN+rVV10": -0.65, "rev-vdW-DF2": -0.25, "optB88-vdW": -0.52}, {"member": "amorphous HfO₂ with 6.7 OH per nm²", "note": "WCl₅ → WCl₄* + Cl*. The face has rearranged under the bound molecule, in that 1 of its Hf–O and 1 of its O–H bonds parted. The binding includes that, and no barrier to it was searched for.", "r²SCAN+rVV10": -2.67, "rev-vdW-DF2": -2.25, "optB88-vdW": -2.46, "HSE06-D3(BJ)": -2.98, "ωB97M-V": -2.81}, {"member": "amorphous SiO₂ with 4.1 OH per nm²", "note": "O–H* + WCl₅ → O–WCl₄* + HCl. Another proposed path, which might be lower, came to nothing in DFT. Its saddle is very loose, or another motion's.", "r²SCAN+rVV10": -0.55, "rev-vdW-DF2": -0.36, "optB88-vdW": -0.54, "HSE06-D3(BJ)": -0.56}, {"member": "bare Co(0001)", "note": "WCl₅ → WCl₄* + Cl*.", "r²SCAN+rVV10": -4.03, "rev-vdW-DF2": -3.64, "optB88-vdW": -3.59}, {"member": "bare Cu(111)", "note": "WCl₅ → WCl₄* + Cl*.", "r²SCAN+rVV10": -2.6, "rev-vdW-DF2": -1.67, "optB88-vdW": -1.69}, {"member": "bare Mo(110)", "note": "WCl₅ → WCl* + Cl* + Cl* + Cl* + Cl*. A path with no barrier was found."}, {"member": "bare Ru(0001)", "note": "WCl₅ → WCl₃* + Cl* + Cl*, in which further bonds part too. Bonds other than its own changed too, and the energies include that.", "r²SCAN+rVV10": -5.16, "rev-vdW-DF2": -4.56, "optB88-vdW": -4.41}, {"member": "bare TiN(100)", "note": "WCl₅ → WCl₄* + Cl*.", "r²SCAN+rVV10": -4.89, "rev-vdW-DF2": -4.26, "optB88-vdW": -4.47}, {"member": "bare W(110)", "note": "WCl₅ → WCl₄* + Cl*. A path with no barrier was found. The search for poses also met a reacted state (WCl₅ → WCl₃* + Cl* + Cl*) at about -7.0 eV in r²SCAN+rVV10, below the bound molecule and every product on the surface that is given. No path to it is given, so the molecule may be held more firmly than these values and rates suggest."}, {"member": "methylated amorphous SiO₂ (a model of SiOCH), with 2.8 Si–CH₃ and 1.4 OH per nm²", "note": "O–H* + WCl₅ → O–WCl₄* + HCl.", "r²SCAN+rVV10": -0.28, "rev-vdW-DF2": -0.17, "optB88-vdW": -0.36, "HSE06-D3(BJ)": -0.38}]}, {"quantity": "the fastest reaction's barrier from the bound molecule, in eV", "methods_and_checks": ["Plane-wave PAW DFT on slabs in the DFT code. Learned potentials proposed the structures, r²SCAN+rVV10 converged them, and any other method is a single point on those. Energies have no zero-point terms. The fastest of the searched reactions is taken for each member, by transition-state theory at 250 °C and 10 Pa, so its sort can change along the series. No rate can exceed the gas's collisions with a site. A star marks what is bound to the surface, and an amorphous face is one small patch, whose sites may not be typical. A product can fall back until its by-product leaves, or until a further step uses it up, which is assumed to take a second. An H atom that splits off an arriving molecule on a metal is assumed not to return. This method's transition states missed our check against measurements: r²SCAN+rVV10 put 18 of 19, mostly of small molecules on silicon and metals, lower against the gas than experiments do, and was off by 0.38 eV on average (76% of their mean size, or 3.7 decades in a rate at 250 °C), and rev-vdW-DF2 by 0.30 eV (59%). A second check judged r²SCAN+rVV10's mean errors by pass marks that we fixed beforehand. Its measurements are mostly of small molecules, and its desorptions mostly of weakly bound ones, near 200 K. The 55 free-energy barriers to desorption from metals were 22% off, mostly too high, which passes, but is no better than guessing one value for all (rev-vdW-DF2 was 30% off, mostly too low, and misses). Without Au and Ag r²SCAN+rVV10's error is 32%, which would miss. The 31 on bare oxides and graphite were 18% off, which passes (rev-vdW-DF2 was 29% off, and misses). The 20 prefactors of desorption were 1.5 decades off, mostly too high, which only just passes, but is no better than guessing one value for all. The 16 free-energy barriers to a first reaction on metals were 26% off, mostly too low, which misses (rev-vdW-DF2 was 26% off, mostly too low, and misses). The 14 free-energy barriers to a layer's decomposition on metals were 51% off, mostly too high, which misses, and is no better than guessing one value for all (rev-vdW-DF2 was 50% off, and misses). The worst was four times too high, in a perfect layer that left its fragments no free site, and 3 more layers gave no value. The 10 chances that a precursor reacts at a collision were 4.2 decades off, too high in 8, which misses, and is no better than guessing one value for all (rev-vdW-DF2 was 4.0 decades off, too high in 8, and misses). About half of those references are our estimates from the dose that saturates a face, whereas the calculation is for its best site. The 12 chances that H₂ or CH₄ reacts at a collision with a metal were 1.6 decades off, too high in 12, which passes (rev-vdW-DF2 was 1.0 decades off, too high in 10, and passes). The 43 full layers' densities were 27% off, which misses. On metals the outcome was right for 42 of 43 molecules that react on heating, and 18 of 27 that leave whole, which misses. Another 5 of its slowest cases hadn't ended. No rate was checked for a precursor of Mo, Ru or Hf, on a native oxide, or for any precursor on a layer. These are calculated steps on ideal slabs, and no forecast of whether or where a film grows, even where the methods agree. A rule that we built on such steps called 22 of 50 published cases of selective deposition rightly (44%), where always saying “no selectivity” gets 25."], "members": [{"member": "Cu₂O(100) with 5.6 bridging OH per nm² (a model of copper's native oxide)", "note": "O–H* + WCl₅ → O–WCl₄* + HCl. The face has rearranged under the bound molecule, in that 1 of its Cu–O bonds parted. The binding includes that, and no barrier to it was searched for. In r²SCAN+rVV10 both the bound molecule and the face have gained spin, so an electron has probably moved between them, and the binding includes that.", "r²SCAN+rVV10": 0.68, "rev-vdW-DF2": 0.39, "optB88-vdW": 0.4, "HSE06-D3(BJ)": 0.58}, {"member": "TiN(111), with a full layer of O in the places of the next N, and H on one O in three", "note": "O–H* + WCl₅ → O–WCl₄* + HCl. Its top is the highest structure on the lowest way through all that DFT's search calculated, and may be no true saddle. One of the face's protons moved to, or well towards, another atom under the bound molecule. The binding includes that, and no barrier to it was searched for. The bound molecule is an ion, with a Bader charge of -0.6 e and no bond to the face. Its periodic images repel it, so a lone one would bind more strongly. Our oxidised TiN ends in a closed, ordered layer, in which each O is bonded to three Ti, with no terminal OH or open Ti. In r²SCAN+rVV10 at 250 °C, eight inhibitors reacted 3 to 26 decades more slowly on it than on our amorphous TiO₂, so a real, disordered oxide on TiN may be far more reactive.", "r²SCAN+rVV10": 0.95, "rev-vdW-DF2": 0.97}, {"member": "amorphous HfO₂ with 6.7 OH per nm²", "note": "WCl₅ → WCl₄* + Cl*. The face has rearranged under the bound molecule, in that 1 of its Hf–O and 1 of its O–H bonds parted. The binding includes that, and no barrier to it was searched for.", "r²SCAN+rVV10": 0.38, "rev-vdW-DF2": 0.32, "optB88-vdW": 0.37, "HSE06-D3(BJ)": 0.25, "ωB97M-V": 0.41}, {"member": "amorphous SiO₂ with 4.1 OH per nm²", "note": "O–H* + WCl₅ → O–WCl₄* + HCl. Another proposed path, which might be lower, came to nothing in DFT. Its saddle is very loose, or another motion's.", "r²SCAN+rVV10": 0.62, "rev-vdW-DF2": 0.63, "optB88-vdW": 0.6, "HSE06-D3(BJ)": 0.64}, {"member": "bare Co(0001)", "note": "WCl₅ → WCl₄* + Cl*.", "r²SCAN+rVV10": 0.14, "rev-vdW-DF2": 0.13, "optB88-vdW": 0.11}, {"member": "bare Cu(111)", "note": "WCl₅ → WCl₄* + Cl*.", "r²SCAN+rVV10": 0.23, "rev-vdW-DF2": 0.25, "optB88-vdW": 0.24}, {"member": "bare Ru(0001)", "note": "WCl₅ → WCl₃* + Cl* + Cl*, in which further bonds part too. Bonds other than its own changed too, and the energies include that.", "r²SCAN+rVV10": 0.18, "rev-vdW-DF2": 0.17, "optB88-vdW": 0.17}, {"member": "bare TiN(100)", "note": "WCl₅ → WCl₄* + Cl*.", "rev-vdW-DF2": 0.92, "optB88-vdW": 0.87}, {"member": "methylated amorphous SiO₂ (a model of SiOCH), with 2.8 Si–CH₃ and 1.4 OH per nm²", "note": "O–H* + WCl₅ → O–WCl₄* + HCl.", "r²SCAN+rVV10": 0.64, "rev-vdW-DF2": 0.59, "optB88-vdW": 0.6, "HSE06-D3(BJ)": 0.65}]}, {"quantity": "the fastest reaction's effective free-energy barrier G at 250 °C and 10 Pa, in eV, such that its rate for a site is (kT/h) exp(−G/kT)"}]}